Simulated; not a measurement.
{"formula": "SrPTe3", "space_group": "P2_1/c", "property": "point defect", "of": {"defect": "N on P's site"}, "method": {"name": "HSE06 supercell at one k-point, with the atoms held where r²SCAN+rVV10 left them after a search in PBEsol, and corrected for its size", "program": "VASP 6.6.1, with our DFT code for the band gap and the permittivities, and pydefect 0.10.1 for the correction"}, "notes": ["Charges from +2 to −2 were calculated, in a supercell of 60 atoms whose images lie 11.2 Å apart. There, at one mean-value k-point, away from Γ, VASP relaxed 18 defect structures with PBEsol, and then, with r²SCAN+rVV10, the best at each charge that the defect held. A relaxation stops, often at its first step in the second functional, once it is predicted to gain under 4 meV more in the first or 8 meV in the second, and that gain is counted. One that runs out of steps may have up to 50 meV left. The size correction (after Kumagai and Oba) uses a static permittivity of 11.3 to 13.6 by axis.", "An electron that might trap itself beside it wasn't sought. Only the nearest neighbours are listed, so longer bonds may be left out.", "The remaining notes are on the crystal's structure and ground state.", "The gap in r²SCAN+rVV10 is typically 20 to 30% too narrow, by our tests."], "caution": "Some of these results are doubtful; see the notes after them.", "structure": {"cell": {"a": 7.653, "b": 8.181, "c": 12.729, "beta": 124.59}, "sites": [["Sr", "4e", 0.2223, 0.1022, 0.2546], ["P", "4e", 0.1124, 0.6027, 0.0591], ["Te", "4e", 0.1226, 0.1913, 0.9482], ["Te", "4e", 0.2696, 0.715, 0.9503], ["Te", "4e", 0.3774, 0.0102, 0.7705]], "relaxed_in": "r²SCAN+rVV10", "starting_structure": "a calculated one from the Alexandria database"}, "values": {"host_band_gap_eV": 1.85, "stable_charges": [2, 0, -2], "further_charges_may_be_stable": true, "transition_levels": [{"charges": "+2/0", "above_valence_band_eV": 0.3, "below_conduction_band_eV": 1.55}, {"charges": "0/-2", "above_valence_band_eV": 1.42, "below_conduction_band_eV": 0.43}]}, "ground_state": {"method": "r²SCAN+rVV10", "program": "our DFT code", "energy_above_hull_meV_per_atom": 32, "magnetic_order": "none"}, "notes_on_the_results": {"notes": ["VASP then ran HSE06 on five of the defect's structures and on the perfect cell, with the atoms held. Those are the states that were stable in r²SCAN or might become so, and the hybrid hasn't tested any other charge. The valence-band top is the perfect cell's highest level, moved by r²SCAN's step from its k-point to the true top, and the gap of 1.9 eV is HSE06's by our DFT code. These values leave out spin–orbit coupling, which narrows the ground state's gap by 0.06 eV.", "As the Fermi level rises through the gap, the defect's charge goes from +2 to 0, then −2. (+2/0) lies 0.30 eV above the valence-band top and 1.55 eV below the conduction-band bottom. It takes more than one electron at once, but there the charge +1 lies 0.00 eV higher, so near that a negative U isn't shown. (0/−2) lies 1.42 eV above the valence-band top and 0.43 eV below the conduction-band bottom. It takes more than one electron at once, but there the charge −1 lies 0.05 eV higher, so near that a negative U isn't shown.", "Counting from the valence-band top, the study from r²SCAN+rVV10's energies, in the same gap, has (+2/+1) at 0.17 eV; (+1/0) at 0.38 eV; (0/−1) at 1.32 eV; (−1/−2) at 1.44 eV.", "At a charge of 0, it has 1 P at 1.68 Å and 2 Te at 2.14 Å, where P had 1 P at 2.26 Å and 3 Te at 2.43 to 2.47 Å (of which 1 Te is now 3.35 Å away), and lies 0.3 Å off the site, and one Te atom has moved 0.8 Å away from the defect's site. At a charge of −2, it has 1 P at 1.66 Å and 2 Te at 2.11 Å, where P had 1 P at 2.26 Å and 3 Te at 2.43 to 2.47 Å (of which 1 Te is now 3.19 Å away), and lies 0.7 Å off the site, and one Te atom has moved 0.8 Å towards the defect's site. At a charge of +2, it has 1 P at 1.68 Å and 2 Te at 2.11 to 2.29 Å, where P had 1 P at 2.26 Å and 3 Te at 2.43 to 2.47 Å (of which 1 Te is now 3.26 Å away), and lies 0.4 Å off the site, and one Te atom has moved 1.6 Å off its site.", "At a charge of +2 at least one starting structure didn't settle, or rearranged the whole cell, and is left out. That near the valence-band top, and at so high a charge, (+2/0) may not lie in the gap at all, given the error of the correction for the cell's size.", "In the study in r²SCAN, the last two electrons at a charge of −2 leave the spin as it was, and this N's bonds about as long. So they may be a pair that the perfect crystal would trap too, which wasn't calculated, and that charge may not be the defect's own."], "on_the_method": {"known_error": "This sort of defect wasn't checked systematically, but donors' levels deeper than 0.1 eV were 0.3 eV from measured ones on average, and anion vacancies' 0.5 eV."}}, "run_times": {"this_property": ["Our DFT code, r²SCAN single point (20 atoms, 18 k-points): 14 s on 4 vCPUs (Intel Xeon).", "Our DFT code, r²SCAN single point (20 atoms, 60 k-points): 16 s on 16 vCPUs (AMD EPYC).", "Our DFT code, r²SCAN single point with band energies, 4 runs (20 atoms): from 18 s (36 k-points, bands at 4 k-points) to 29 s (18 k-points, bands at 70 k-points) on 16 vCPUs, summing to 96 s.", "Our DFT code, r²SCAN single point with band energies (20 atoms, 18 k-points, bands at 8 k-points): 21 s on 4 vCPUs (Intel Xeon).", "Our DFT code, HSE06 single point with band energies (20 atoms, 24 k-points, bands at 6 k-points): 9.5 min on 32 vCPUs (Intel Xeon).", "Our DFT code, r²SCAN DFPT Γ-point phonons, permittivity and Born charges with their ground state (20 atoms, 24 k-points, further k-points of its own for the field's response): 1.8 min on 16 vCPUs (AMD EPYC).", "pydefect, finite-size charge corrections, 22 runs: 2 to 3 s each on 4 vCPUs (AMD EPYC), summing to 58 s.", "Its runs, timed or not, include those on the perfect crystal, and the semilocal search for the defect's structures."]}}